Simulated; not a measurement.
{"property": "hyperfine couplings of a paramagnetic defect, as ESR and ENDOR would see them", "host": "α-quartz SiO₂", "formula": "SiO2", "defect": "Te on a site of O", "symbol": "Te_O", "charge": 1, "spin_S": "1/2", "method": "Every coupling is calculated by DFT, and not measured, in the plane-wave PAW program VASP 6.6.1 (a patched build), with the tensors as in Szász, Hornos, Marsman and Gali (Phys. Rev. B 88, 075202). Each is under its method's name: the screened hybrid HSE06; DD-PBE0, an unscreened hybrid with a share of 1/ε∞ = 0.417 of exact exchange (with ε∞ from r²SCAN in our DFT code); the meta-GGA r²SCAN; or the GGA PBEsol. With less exact exchange a trapped carrier tends to spread further. The cell has 144 sites, on r²SCAN's lattice from our DFT code, with the Γ point alone, a cutoff of 400 eV and the PAW files O, Si_GW and Te_GW. The starting structure and the spin came from an earlier search over sites, shapes and spins, in r²SCAN and HSE06 in our DFT code. HSE06 relaxed it at that spin, aiming at forces under 0.05 eV/Å. Each method was then made self-consistent at that one structure and spin, from HSE06's orbitals. The contact term includes VASP's perturbative term for the core's polarisation at O, which VASP finds with a GGA's potential in every method. It leaves out the frozen core's polarisation at Si and Te. The calculation is scalar-relativistic, with no spin–orbit coupling, and so has no g shift and no orbital term. It has no vibrations either. Nuclear spins, moments and abundances are from EasySpin's table, after Stone (IAEA INDC(NDS)-0658 and 0650).", "lab_check": "For nuclei other than transition-metal guests' own, the method passed its check against 73 measured couplings of 45 centres: HSE06's median error in a coupling's size was 7%, with 65 within 30%. DD-PBE0's was 7%, r²SCAN's 10% and PBEsol's 19%. HSE06's median error in 16 measured quadrupole couplings' sizes was 8%, and 58 of 71 centres had the point group of their source's model. Signs weren't checked, and many of the measured values were read from abstracts or from others' tables. Another 8 measured centres have no finished calculation.", "known_error": "In tests in HSE06 on a few centres, the largest coupling of the atom with the most spin changed by up to 7% in a cell twice as large (5 centres, in SiC, AlN, Si₃N₄ and HfO₂), by up to 3% with a higher cutoff and finer grids (9 centres), and by under 1% when relaxed further (10). In the first two of those tests, weaker couplings changed by up to 11% and 6%. All of those were at the Γ point. For five more centres in smaller cells of InGaZnO₄, In₂O₃ and ZnO, three of them at a mean-value point, the higher cutoff and finer grids changed none by over 4%. In narrower gaps the spin reaches further, and the errors are larger: for Se⁺ in Si, in PBEsol, 512 sites on a mesh changed the nearest Si's coupling by about 20%, and a weaker one by over a factor of two. Each PAW file was tested on a few small radicals or free ions, against all-electron X2C in PySCF in the same functional, with the coupling's operator by our own code. Each isotope below has VASP's error in a for the worst test with s-like spin, and for the worst with pure p or d spin, whose a comes from polarisation alone, where there was such a test. Those errors are percentages of the all-electron HSE06 value, and a positive one lies on the side away from zero. With p or d spin, much of r²SCAN's and PBEsol's difference from HSE06 in a is this error in the core's treatment, so b and the atoms' spins compare the functionals more fairly. The field gradients weren't tested in that way. Quadrupole couplings of B, Zn, Ga, Ge and In may be somewhat off. Searching 47 defects again, with three times the random moves, found a state that was over 0.1 eV lower at 5 of their 154 stable charges (3%), all in oxides.", "definitions": "Couplings are for H = S·A·I, with the state's whole spin S, and include the sign of the isotope's magnetic moment. The isotropic part a is the contact term. The axial part b is half of the dipolar principal value of largest size, so an axial tensor has a + 2b along its axis and a − b across it. At g = 2, 28.0 MHz splits a line by 1 mT. Vzz is the electric field gradient's principal value of largest size, and η is |Vxx − Vyy|/|Vzz|. In the methods other than HSE06, b and Vzz are from the principal values whose axes lie nearest to HSE06's. An atom's spin is the net spin, in electrons, of all the space that is nearer to it than to any other atom, so a vacancy's is shared among its neighbours. The parts by angular momentum are those within its PAW sphere, which misses much of a diffuse orbital and can take in some of a neighbour's. Places are in Å from the defect's middle. They and the axes are in the Cartesian frame of the primitive cell below. A small v is a vacancy.", "structure_in_HSE06": {"in_words": "One Te lies 0.78 Å from a 2-fold site of O, with 2 Si at 2.45 to 2.47 Å and 7 O at 2.97 to 3.13 Å.", "atoms_as_element_x_y_z_spin": ["Te 0.00 0.00 0.00 0.77", "O -2.71 0.04 -1.32 0.01", "O -4.21 0.12 -3.38 0.00"]}, "spin_on_all_atoms_by_element": {"HSE06": {"O": 0.22, "Si": 0.01, "Te": 0.77}, "DD-PBE0": {"O": 0.2, "Si": 0.0, "Te": 0.79}, "r²SCAN": {"O": 0.25, "Si": 0.0, "Te": 0.75}, "PBEsol": {"O": 0.28, "Si": 0.02, "Te": 0.71}}, "isotopes": {"¹²⁵Te": {"I": "1/2", "γ/2π_MHz/T": -13.545, "natural_abundance_percent": 7.07, "tests_on_radicals": {"with s-like spin": {"all_electron_a_in_HSE06_MHz": -3150, "VASP's_error_percent": {"HSE06": -4, "r²SCAN": -17, "PBEsol": 0}}, "with pure p spin": {"all_electron_a_in_HSE06_MHz": 307, "VASP's_error_percent": {"HSE06": 92, "r²SCAN": 212, "PBEsol": 50}}, "VASP's_error_in_b_in_HSE06_percent": 3}}, "¹⁷O": {"I": "5/2", "γ/2π_MHz/T": -5.774, "Q_barn": -0.0256, "natural_abundance_percent": 0.038, "tests_on_radicals": {"with s-like spin": {"all_electron_a_in_HSE06_MHz": -275, "VASP's_error_percent": {"HSE06": 3, "r²SCAN": 15, "PBEsol": 6}}, "with pure p spin": {"all_electron_a_in_HSE06_MHz": -58.8, "VASP's_error_percent": {"HSE06": 5, "r²SCAN": 69, "PBEsol": 19}}, "VASP's_error_in_b_in_HSE06_percent": 2}}, "²⁹Si": {"I": "1/2", "γ/2π_MHz/T": -8.465, "natural_abundance_percent": 4.6832, "tests_on_radicals": {"with s-like spin": {"all_electron_a_in_HSE06_MHz": -416, "VASP's_error_percent": {"HSE06": 1, "r²SCAN": -5, "PBEsol": 2}}, "with pure p spin": {"all_electron_a_in_HSE06_MHz": -145, "VASP's_error_percent": {"HSE06": 3, "r²SCAN": -15, "PBEsol": 8}}, "VASP's_error_in_b_in_HSE06_percent": -1}}}, "about_the_shells": "No symmetry was imposed on the runs. The approximate point group has those of the crystal's operations that keep the nearby atoms within 0.07 Å (0.2 Å in a flexible network, if its bonds match), and the main spins and their couplings within 15%, in HSE06 or on a mesh if one was run. Spins and tensors are averaged over it, since the supercell and its k-point often have less symmetry than the defect. Where they split like nuclei by more than that, the group found is too low. A shell is the nuclei of one element that lie about as far from the defect's middle and whose principal values match within about 5% of the largest, by symmetry or by chance. Its values are their mean, and its place, neighbours and axis are those of one of them. Only the defect's own atoms, those with the most spin and the most strongly coupled are given, and none that lies nearly as close to the defect's image in the next cell. The values are for one frozen structure, whose spin can be gathered on fewer atoms than ESR finds. A real centre that hops or tunnels between like distortions shows their average, and one on another of the host's sites may differ.", "approximate_point_group": "C1", "shells": [{"nucleus": "¹²⁵Te", "count": 1, "role": "the defect's own and the one with the most spin in HSE06", "place_Å": "0.00 0.00 0.00", "neighbours": "2 Si at 2.45 to 2.47 Å", "spin_on_each_atom": {"HSE06": 0.771, "DD-PBE0": 0.792, "r²SCAN": 0.75, "PBEsol": 0.708}, "spin_in_its_sphere_in_HSE06": {"s": 0.011, "p": 0.628, "d": 0.002}, "isotropic_a_MHz": {"HSE06": 433, "r²SCAN": 697, "PBEsol": 417}, "axial_b_MHz": {"HSE06": -1041, "DD-PBE0": -1061, "r²SCAN": -1012, "PBEsol": -973}, "principal_values_in_HSE06_MHz": [-1649, 1486, 1462], "axis_of_b_in_HSE06": "-0.52 0.35 0.78"}, {"nucleus": "¹⁷O", "count": 1, "place_Å": "-1.93 1.61 1.83", "from_the_nearest_atom_with_the_most_spin_Å": 3.11, "neighbours": "2 Si at 1.63 Å", "spin_on_each_atom": {"HSE06": 0.05, "DD-PBE0": 0.048, "r²SCAN": 0.054, "PBEsol": 0.057}, "spin_in_its_sphere_in_HSE06": {"s": 0.003, "p": 0.024}, "isotropic_a_MHz": {"HSE06": -27.8, "DD-PBE0": -28.2, "r²SCAN": -32.5, "PBEsol": -27.0}, "core's_part_of_a_in_HSE06_MHz": 3.65, "axial_b_MHz": {"HSE06": -5.09, "DD-PBE0": -4.67, "r²SCAN": -6.03, "PBEsol": -6.07}, "principal_values_in_HSE06_MHz": [-38.0, -22.7, -22.6], "axis_of_b_in_HSE06": "-0.54 0.68 0.49", "quadrupole_coupling_eQVzz/h_MHz": {"HSE06": -5.17, "DD-PBE0": -5.28, "r²SCAN": -4.92, "PBEsol": -4.84}, "η_in_HSE06": 0.44}, {"nucleus": "¹⁷O", "count": 1, "place_Å": "1.12 -0.06 -2.91", "from_the_nearest_atom_with_the_most_spin_Å": 3.12, "neighbours": "2 Si at 1.62 to 1.63 Å", "spin_on_each_atom": {"HSE06": 0.046, "DD-PBE0": 0.044, "r²SCAN": 0.05, "PBEsol": 0.053}, "spin_in_its_sphere_in_HSE06": {"s": 0.003, "p": 0.024}, "isotropic_a_MHz": {"HSE06": -22.5, "DD-PBE0": -23.1, "r²SCAN": -26.1, "PBEsol": -21.6}, "core's_part_of_a_in_HSE06_MHz": 3.67, "axial_b_MHz": {"HSE06": -5.0, "DD-PBE0": -4.59, "r²SCAN": -5.91, "PBEsol": -5.97}, "principal_values_in_HSE06_MHz": [-32.5, -17.5, -17.5], "axis_of_b_in_HSE06": "-0.44 -0.22 0.87", "quadrupole_coupling_eQVzz/h_MHz": {"HSE06": -5.4, "DD-PBE0": -5.51, "r²SCAN": -5.14, "PBEsol": -5.06}, "η_in_HSE06": 0.32}, {"nucleus": "²⁹Si", "count": 2, "place_Å": "1.26 -1.47 1.53", "from_the_nearest_atom_with_the_most_spin_Å": 2.47, "neighbours": "3 O at 1.59 to 1.60 Å and 1 Te at 2.47 Å", "spin_on_each_atom": {"HSE06": 0.002, "DD-PBE0": 0.001, "r²SCAN": 0.0, "PBEsol": 0.005}, "spin_in_its_sphere_in_HSE06": {"s": -0.003, "p": -0.006}, "isotropic_a_MHz": {"HSE06": 26.7, "DD-PBE0": 27.8, "r²SCAN": 25.9, "PBEsol": 22.2}, "axial_b_MHz": {"HSE06": 1.21, "DD-PBE0": 1.32, "r²SCAN": 1.21, "PBEsol": 0.85}, "principal_values_in_HSE06_MHz": [29.1, 25.6, 25.3], "axis_of_b_in_HSE06": "0.61 -0.41 0.67"}, {"nucleus": "¹⁷O", "count": 1, "place_Å": "1.32 -0.42 2.74", "from_the_nearest_atom_with_the_most_spin_Å": 3.07, "neighbours": "2 Si at 1.60 to 1.62 Å", "spin_on_each_atom": {"HSE06": 0.023, "DD-PBE0": 0.021, "r²SCAN": 0.026, "PBEsol": 0.029}, "spin_in_its_sphere_in_HSE06": {"s": 0.001, "p": 0.014}, "isotropic_a_MHz": {"HSE06": -5.79, "DD-PBE0": -6.25, "r²SCAN": -7.11, "PBEsol": -5.07}, "core's_part_of_a_in_HSE06_MHz": 2.39, "axial_b_MHz": {"HSE06": -3.32, "DD-PBE0": -2.95, "r²SCAN": -4.07, "PBEsol": -4.15}, "principal_values_in_HSE06_MHz": [-12.4, -2.61, -2.33], "axis_of_b_in_HSE06": "0.75 -0.35 0.56", "quadrupole_coupling_eQVzz/h_MHz": {"HSE06": -4.97, "DD-PBE0": -5.09, "r²SCAN": -4.73, "PBEsol": -4.64}, "η_in_HSE06": 0.22}, {"nucleus": "¹⁷O", "count": 1, "place_Å": "2.93 0.35 -1.06", "from_the_nearest_atom_with_the_most_spin_Å": 3.13, "neighbours": "2 Si at 1.62 to 1.63 Å", "spin_on_each_atom": {"HSE06": 0.023, "DD-PBE0": 0.022, "r²SCAN": 0.024, "PBEsol": 0.025}, "spin_in_its_sphere_in_HSE06": {"s": 0.001, "p": 0.013}, "isotropic_a_MHz": {"HSE06": -5.0, "DD-PBE0": -5.67, "r²SCAN": -5.7, "PBEsol": -3.86}, "core's_part_of_a_in_HSE06_MHz": 2.2, "axial_b_MHz": {"HSE06": -2.96, "DD-PBE0": -2.83, "r²SCAN": -3.32, "PBEsol": -3.17}, "principal_values_in_HSE06_MHz": [-10.9, -2.05, -2.02], "axis_of_b_in_HSE06": "0.93 0.24 -0.27", "quadrupole_coupling_eQVzz/h_MHz": {"HSE06": -5.59, "DD-PBE0": -5.69, "r²SCAN": -5.37, "PBEsol": -5.3}, "η_in_HSE06": 0.01}, {"nucleus": "¹⁷O", "count": 1, "place_Å": "-0.03 2.91 0.60", "from_the_nearest_atom_with_the_most_spin_Å": 2.97, "neighbours": "2 Si at 1.61 to 1.62 Å", "spin_on_each_atom": {"HSE06": 0.015, "DD-PBE0": 0.014, "r²SCAN": 0.016, "PBEsol": 0.019}, "spin_in_its_sphere_in_HSE06": {"s": 0.001, "p": 0.009}, "isotropic_a_MHz": {"HSE06": -5.99, "DD-PBE0": -6.12, "r²SCAN": -6.65, "PBEsol": -5.57}, "core's_part_of_a_in_HSE06_MHz": 1.44, "axial_b_MHz": {"HSE06": -2.08, "DD-PBE0": -1.86, "r²SCAN": -2.4, "PBEsol": -2.58}, "principal_values_in_HSE06_MHz": [-10.2, -3.91, -3.91], "axis_of_b_in_HSE06": "0.03 1.00 0.08", "quadrupole_coupling_eQVzz/h_MHz": {"HSE06": -5.54, "DD-PBE0": -5.65, "r²SCAN": -5.32, "PBEsol": -5.22}, "η_in_HSE06": 0.1}, {"nucleus": "¹⁷O", "count": 1, "place_Å": "2.62 -1.66 0.72", "from_the_nearest_atom_with_the_most_spin_Å": 3.19, "neighbours": "2 Si at 1.59 to 1.63 Å", "spin_on_each_atom": {"HSE06": 0.017, "DD-PBE0": 0.015, "r²SCAN": 0.019, "PBEsol": 0.021}, "spin_in_its_sphere_in_HSE06": {"p": 0.011}, "isotropic_a_MHz": {"HSE06": -1.03, "DD-PBE0": -1.49, "r²SCAN": -1.66, "PBEsol": -0.48}, "core's_part_of_a_in_HSE06_MHz": 1.9, "axial_b_MHz": {"HSE06": -2.58, "DD-PBE0": -2.36, "r²SCAN": -3.07, "PBEsol": -3.03}, "principal_values_in_HSE06_MHz": [-6.19, 1.66, 1.43], "axis_of_b_in_HSE06": "0.77 -0.24 0.59", "quadrupole_coupling_eQVzz/h_MHz": {"HSE06": -5.23, "DD-PBE0": -5.33, "r²SCAN": -4.99, "PBEsol": -4.93}, "η_in_HSE06": 0.27}], "agreement_between_methods": {"about": "Each is against HSE06. The overlap is 1 − Σ|s − s′|/Σ(|s| + |s′|) over all atoms, and is 1 where their spins are the same. The counts and the mean are over the shells above that have a principal value of 5 MHz or more in HSE06, and the mean is of the changes' sizes, in the principal value whose axis lies nearest to that of HSE06's largest.", "DD-PBE0": {"overlap_of_the_atoms'_spins": 0.98, "shells_with_the_same_sign_of_a": "8 of 8", "same_strongest_shell": true, "mean_change_in_the_largest_principal_value_percent": 3}, "r²SCAN": {"overlap_of_the_atoms'_spins": 0.97, "shells_with_the_same_sign_of_a": "8 of 8", "same_strongest_shell": true, "mean_change_in_the_largest_principal_value_percent": 16}, "PBEsol": {"overlap_of_the_atoms'_spins": 0.94, "shells_with_the_same_sign_of_a": "8 of 8", "same_strongest_shell": true, "mean_change_in_the_largest_principal_value_percent": 7}}, "host_crystal": {"space_group": "P3_221", "primitive_cell_Å": ["4.9192 0.0000 0.0000", "-2.4596 4.2602 0.0000", "0.0000 0.0000 5.4160"], "supercell_matrix": [[-2, 1, 0], [-2, -3, 0], [2, 1, 2]], "nearest_image_Å": 13}, "run_times": ["a rough start in PBEsol or PBEsol+U, an HSE06 relaxation, and the couplings in HSE06 and then in the three other methods, in VASP (144 atoms): 4,548 s on 16 vCPUs (AMD EPYC)."]}